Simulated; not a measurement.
{"fragment": "SiBr2I", "formula": "SiBr2I", "face": "ZrSi₂(021)", "about": "Part of a network of reactions for the thermal atomic layer deposition of ZrSi2 on itself. The slab was cut from the crystal at rev-vdW-DF2's lattice (a = 3.698, b = 14.789, c = 3.674 Å), and is 8.9 Å thick, with its lowest 56% of atoms held and Si outermost. In rev-vdW-DF2 it had the lowest surface energy, by only 2.8%, of 36 endings of 9 low-index faces that aren't polar, each in its smallest cell, at chemical potentials midway between those of the film's equilibria with its two neighbouring solids. In rev-vdW-DF2's tests of this slab with Cl, CO and an adatom, a finer k-mesh than the energies' moved an energy of adsorption by up to 0.02 eV (1.3%), a wider cell (where the site was the same) by 0.03 eV (2.3%), and more held layers by 0.10 eV (7.1%), where the percentages are of those energies' mean size. By rev-vdW-DF2's static energies this ending would take up more Si even at the film's Si-poor limit, so a lone fragment here binds to a face that would probably be partly covered.", "method": "Plane-wave PAW DFT. rev-vdW-DF2 made the structures and vibrations, from starts that learned potentials proposed, and r²SCAN+rVV10, optB88-vdW and RPBE are single points on those structures. optB88-vdW is close kin to rev-vdW-DF2, so their agreement shows little, and RPBE has no dispersion, so it binds large fragments too weakly. A star marks what is adsorbed. Each fragment is alone in its cell on a clean face, where a film that grows is crowded and rough. Energies are electronic, with no zero-point energy unless they say so. The slab is Zr18Si36, with its lowest 30 atoms held, in a cell of 0.92 nm² by 25 Å, with a dipole correction. Its k-mesh is 2×2 shifted for structures and 3×3 for energies, which are extrapolated from a Gaussian smearing of 0.2 eV. Each energy had a search for lower electronic states. rev-vdW-DF2's also tested for a magnet, and the other methods have spin only where it found one. Free molecules and solids were relaxed in rev-vdW-DF2 too, in cells and meshes of their own, and each method has one cutoff for them and the slab. Atoms count as bonded within 1.22 times the sum of their covalent radii plus 0.1 Å, and hollows of different stacking aren't told apart. Wavenumbers are with the slab held still, so by the reduced mass the stretch of a bond to one of its atoms is too low, by up to about half where that atom is much the lighter.", "search": "The learned potential PET-MAD relaxed 112 starts, which were made by docking it at random sites. It then tried 64 changes to the lowest. Another learned potential relaxed 144 more starts. DFT relaxed 5 of the proposed structures.", "known_errors": ["Against 9 binding energies of H, O and small molecules on Ru, Rh and Ir, derived from measurements, the mean absolute error was 0.33 eV (29% of the mean size) in rev-vdW-DF2, 0.49 (43%) in r²SCAN+rVV10, 0.33 (29%) in optB88-vdW and 0.29 (25%) in RPBE. In rev-vdW-DF2, all of them were too strong. RPBE's error is mostly that of NH₃ and two alkanes, which it binds too weakly or not at all. In rev-vdW-DF2, 7 differences between them of over 0.2 eV (0.61 on average) were 25% off, and 100% had the right sign. So rev-vdW-DF2 missed our pass mark (0.2 eV and 25%, with differences under 50% off and 85% right in sign). Trends between faces are barely tested. No measured case had a halogen, a precursor or a large ligand, or was on Mo or a compound.", "A random 75 early fragments were searched again, about three times as hard and from another seed. In rev-vdW-DF2 that found a state over 0.1 eV lower (3% of a mean formation energy) in 6 of them, by at most 0.8 eV. The larger ones among them had had about 50 to 65 starts on PET-MAD, where later ones have 112."], "first_starts_that_became_something_else_on_PET-MAD": {"SiBrI* + Br*": 23, "SiBr2* + I*": 12, "SiBr* + Br* + I*": 7, "SiI* + 2 Br*": 2}, "formation_energy_eV": {"reaction": "2 HBr(g) + SiH4(g) + HI(g) → SiBr2I* + 3.5 H2(g)", "rev-vdW-DF2": -3.6, "r²SCAN+rVV10": -3.69, "optB88-vdW": -3.61, "RPBE": -2.14, "range": "1.55 eV, 48% of their mean size (0.09 eV without RPBE)", "signs": "agree"}, "in_rev-vdW-DF2": {"bonded": "Si to 1 Si; Br to 1 Zr; I to 1 Si and 1 Zr", "bonds_to_the_slab_Å": {"Si2–Si(s)": [2.3], "Br3–Zr(s)": [3.13], "I4–Si(s)": [2.74], "I4–Zr(s)": [3.08]}, "own_bonds_Å": {"Br1–Si2": 2.25, "Si2–Br3": 2.31, "Si2–I4": 2.84}, "bader_charge_e": -0.59, "bader_charges_e": {"Br1": -0.62, "Si2": 0.98, "Br3": -0.62, "I4": -0.33}, "work_function_eV": {"clean": 4.95, "with_it": 4.53}, "d_band_centre_of_the_bonded_atoms_when_clean_eV": 1.31, "largest_move_of_a_slab_atom_Å": 0.4, "wavenumbers_cm-1": "28 37 38 56 60 71 75 89 122 223 344 420", "poses_and_their_eV_above_it_on_the_structures_mesh": [["Si to 1 Si; I to 1 Zr", -0.02], ["Si to 1 Si; Br to 1 Zr; I to 1 Si and 1 Zr", 0.0], ["Si to 1 Si; I to 1 Zr", 0.02]], "structure_Å": "Br1 0.00 0.00 3.28; Si2 -1.04 0.90 1.49; Br3 -3.24 1.22 2.09; I4 -0.25 3.63 1.61; Si(s) -1.12 -0.07 -0.59; Zr(s) -3.47 1.49 -1.02; Zr(s) -1.39 4.54 -1.10; Si(s) 0.98 2.97 -0.75"}, "run_times": ["a search for a fragment's poses with the learned potential PET-MAD (58 atoms): 394 s on 16 vCPUs (Intel Xeon).", "relaxations with a learned potential, and not DFT (58 atoms): 7 s on one shared H100.", "rev-vdW-DF2 relaxation of a slab, 6 runs (54 to 58 atoms): 18 to 126 s each on 16 vCPUs (AMD EPYC, Intel Xeon).", "rev-vdW-DF2 single point on a slab, with a search for lower electronic states, 4 runs (54 to 58 atoms): 11 to 329 s each on 16 vCPUs (AMD EPYC, Intel Xeon).", "r²SCAN+rVV10 single point on a slab, with a search for lower electronic states, 2 runs (54 to 58 atoms): 68 to 105 s each on 16 vCPUs (AMD EPYC, Intel Xeon).", "optB88-vdW single point on a slab, with a search for lower electronic states, 2 runs (54 to 58 atoms): 38 to 50 s each on 16 vCPUs (Intel Xeon).", "RPBE single point on a slab, with a search for lower electronic states, 2 runs (54 to 58 atoms): 16 to 58 s each on 16 vCPUs (AMD EPYC, Intel Xeon).", "rev-vdW-DF2 force constants of an adsorbate by finite differences in the DFT code (58 atoms): 232 s on 16 vCPUs (AMD EPYC)."]}